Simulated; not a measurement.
{"step": "Hf(NH2)Cl2* → HfCl2* + NH2*", "face": "HfN(100)", "about": "Part of a network of reactions for the thermal atomic layer deposition of HfN on itself. The slab was cut from the crystal at rev-vdW-DF2's lattice (a = 4.529 Å), and is 6.9 Å thick, with its lowest 50% of atoms held and Hf and N outermost. In rev-vdW-DF2 it had the lowest surface energy of 6 endings with the film's own formula, of 6 low-index faces that aren't polar, each in its smallest cell. In rev-vdW-DF2's tests of this slab with Cl, CO and an adatom, a finer k-mesh than the energies' moved an energy of adsorption by up to 0.02 eV (1.1%), a wider cell (where the site was the same) by 0.01 eV (0.6%), and more held layers by 0.07 eV (3.0%), where the percentages are of those energies' mean size. Its low work function can bring the program's warning of density in the vacuum, but 7.5 Å more vacuum moved the energies of NH₃, NH₂ and Br by at most 0.001 eV (0.1% of their binding). Vibrations are taken on a rigid slab, so by the reduced mass the stretch of a bond to one of its N, other than H's, can be a quarter or more too low.", "method": "Plane-wave PAW DFT in our DFT code. rev-vdW-DF2 made the structures and vibrations, from starts that learned potentials proposed, and r²SCAN+rVV10, optB88-vdW and RPBE are single points on those structures. optB88-vdW is close kin to rev-vdW-DF2, so their agreement shows little, and RPBE has no dispersion, so it binds large fragments too weakly. A star marks what is adsorbed. Each fragment is alone in its cell on a clean face, where a film that grows is crowded and rough. Energies are electronic, with no zero-point energy unless they say so. The slab is Hf40N40, with its lowest 40 atoms held, in a cell of 1.03 nm² by 25 Å, with a dipole correction. Its k-mesh is 2×2 shifted for structures and 3×3 for energies, which are extrapolated from a Gaussian smearing of 0.2 eV. Each energy had a search for lower electronic states. rev-vdW-DF2's also tested for a magnet, and the other methods have spin only where it found one. Wavenumbers are with the slab held still, so by the reduced mass the stretch of a bond to one of its atoms is too low, by up to about half where that atom is much the lighter. Reactants and products are each at their lowest found, and apart, from runs that aren't among those timed here. Atoms count as bonded within 1.22 times the sum of their covalent radii plus 0.1 Å, and hollows of different stacking aren't told apart.", "search": "The learned potential PET-MAD began 18 scans and 40 guesses with the bonds half made, and refined the lowest, which it also tried at 24 other places. Another learned potential climbed from 32 copies of the lowest tops. DFT tried 2 of the lowest paths, and a lower one may exist. Moves between sites and conformers are taken to be faster than the step. One calculator jumped between all these structures, which is the likely cause of any warning on its trajectory's energy.", "known_errors": ["Against 15 barriers of small molecules on Ru, Rh, Ir and NiAl, derived from measurements (three are those of functionals that match molecular beams, one of them RPBE), the mean absolute error was 0.41 eV (46% of the mean size) in rev-vdW-DF2, 0.50 (55%) in r²SCAN+rVV10, 0.35 (39%) in optB88-vdW and 0.16 (18%) in RPBE. On average rev-vdW-DF2 put the 7 from the gas 0.56 eV (77%) too low, the 5 splittings on the surface 0.29 eV (31%) too low and the 3 recombinations 0.28 eV (22%) too high. In rev-vdW-DF2, 29 differences between them of over 0.2 eV (0.87 on average) were 58% off, and 86% had the right sign. So rev-vdW-DF2 missed our pass mark (0.2 eV and 25%, with differences under 50% off and 85% right in sign). RPBE met it. Trends between faces are barely tested. No measured case had a halogen, a precursor or a large ligand, or was on Mo or a silicide.", "In all 26 whole reactions that were checked against tabulated enthalpies (of metal halides, carbonyls and RuO₄), all four methods put the way from the gaseous precursor to the film too far uphill, by a mean 1.6 to 1.9 eV a molecule (47% to 57% of the mean size). Their spread doesn't show this error, and how it's shared among the steps is unknown.", "A random 162 steps were searched again on PET-MAD alone, about three times as hard and from another seed. In rev-vdW-DF2 its top was over 0.1 eV lower (about 14% of a typical barrier) in 24, and that much higher in 11. Only 10 of the lower ones were converged saddles that lead to the products, and those were at most 0.5 eV lower.", "As a test of the program alone, VASP made r²SCAN+rVV10 single points on the same structures for 1099 steps of smaller fragments without spin. Its barriers differed from our DFT code's by a mean 0.004 eV (0.6% of their mean size), and by at most 0.03."], "outcome": "The top is a saddle that was converged on DFT's forces, with a negative curvature along its mode. DFT relaxations from its two sides gave the structures before and after it. Those could stop at 0.05 eV/Å, so either may be a shelf and no true minimum.", "top_above_the_reactants_eV": {"rev-vdW-DF2": 0.93, "r²SCAN+rVV10": 1.03, "optB88-vdW": 0.89, "RPBE": 0.92, "range": "0.14 eV, 15% of their mean size (0.14 eV without RPBE)"}, "reaction_energy_eV": {"rev-vdW-DF2": 0.45, "r²SCAN+rVV10": 0.49, "optB88-vdW": 0.41, "RPBE": 0.44, "range": "0.08 eV, 18% of their mean size (0.08 eV without RPBE)", "signs": "agree"}, "rates": {"about": "By transition-state theory, at kT/h over the highest in free energy of the top and the two sides, with no tunnelling, diffusion or count of equivalent paths. Where two fragments meet, a constant is per site, and is to be multiplied by both coverages. The adsorbate's atoms vibrate harmonically on a rigid slab, with imaginary modes and those under 50 cm⁻¹ raised to that, which understates the entropy of what is loosely bound.", "°C": [200, 300, 400], "forward": {"rev-vdW-DF2_zero_point_change_to_the_top_eV": -0.02, "rev-vdW-DF2_prefactor_over_the_top_at_300_°C_per_s": "5.8e+12", "log10_rate_constant_per_s": {"rev-vdW-DF2": [3.1, 4.8, 6.0], "r²SCAN+rVV10": [2.0, 3.9, 5.2], "optB88-vdW": [3.5, 5.2, 6.3], "RPBE": [3.2, 4.9, 6.1], "range": [1.5, 1.3, 1.1], "range_without_RPBE": [1.5, 1.3, 1.1]}}, "backward": {"rev-vdW-DF2_zero_point_change_to_the_top_eV": -0.03, "rev-vdW-DF2_prefactor_over_the_top_at_300_°C_per_s": "8.1e+12", "log10_rate_constant_per_s": {"rev-vdW-DF2": [8.2, 9.0, 9.7], "r²SCAN+rVV10": [7.4, 8.4, 9.1], "optB88-vdW": [8.1, 9.0, 9.6], "RPBE": [8.2, 9.0, 9.6], "range": [0.8, 0.6, 0.6], "range_without_RPBE": [0.8, 0.6, 0.6]}}}, "in_rev-vdW-DF2": {"apart": {"Hf(NH2)Cl2*": "Hf to 4 Hf and 1 N; Cl to 1 Hf (×2); N to 1 Hf", "HfCl2*": "Hf to 4 Hf and 1 N; Cl to 1 Hf (×2)", "NH2*": "N to 2 Hf"}, "along_the_path": {"before": {"eV_against_the_top_on_the_structures_mesh": -0.85, "parting_Hf1–N4_Å": 2.22, "bonded": "Hf to 4 Hf and 1 N; Cl to 1 Hf (×2); N to 1 Hf"}, "top": {"eV_against_the_top_on_the_structures_mesh": 0.0, "parting_Hf1–N4_Å": 3.15, "bonded": "Hf to 4 Hf and 1 N; Cl to 1 Hf (×2); N to 1 Hf"}, "after": {"eV_against_the_top_on_the_structures_mesh": -0.45, "parting_Hf1–N4_Å": 3.86, "bonded": "Hf to 4 Hf and 1 N; Cl to 1 Hf (×2); N to 2 Hf"}}, "at_the_top": {"bonds_to_the_slab_Å": {"Hf1–N(s)": [2.09], "Hf1–Hf(s)": [3.0, 3.12, 3.16, 3.21], "Cl2–Hf(s)": [2.67], "Cl3–Hf(s)": [2.66], "N4–Hf(s)": [2.18]}, "own_bonds_Å": {"Hf1–Cl2": 2.45, "Hf1–Cl3": 2.48, "N4–H5": 1.02, "N4–H6": 1.02}, "bader_charge_e": -0.87, "bader_charges_e": {"Hf1": 1.22, "Cl2": -0.73, "Cl3": -0.73, "N4": -1.29, "H5": 0.34, "H6": 0.32}, "work_function_eV": {"clean": 2.87, "with_it": 3.29}, "d_band_centre_of_the_bonded_atoms_when_clean_eV": 1.44, "largest_move_of_a_slab_atom_Å": 0.22, "wavenumbers_cm-1": "201i 63 68 85 102 151 157 161 174 274 288 430 467 513 592 1496 3367 3463", "structure_Å": "Hf1 0.00 0.00 2.08; Cl2 2.18 -0.98 2.63; Cl3 -2.12 1.17 2.61; N4 0.72 3.07 2.05; H5 -0.16 3.03 2.57; H6 1.46 3.34 2.70; Hf(s) -2.02 1.17 -0.05; Hf(s) -0.97 -1.94 0.01; Hf(s) 2.12 -0.88 -0.03; Hf(s) 1.09 2.25 0.06; N(s) 0.06 0.17 0.00"}}, "run_times": ["a search for a fragment's poses with the learned potential PET-MAD (86 atoms): 323 s on 16 vCPUs (AMD EPYC).", "a search for a step's saddles with the learned potential PET-MAD (86 atoms): 264 s on 16 vCPUs (Intel Xeon).", "rev-vdW-DF2 search for a saddle and its ends in our DFT code, with the learned potential PET-MAD choosing the steps (86 atoms): 1,247 s on 16 vCPUs (AMD EPYC).", "rev-vdW-DF2 relaxation of a slab in our DFT code (80 atoms): 41 s on 16 vCPUs (AMD EPYC).", "rev-vdW-DF2 single point on a slab in our DFT code, with a search for lower electronic states, 3 runs (80 to 86 atoms): 50 to 641 s each on 16 vCPUs (AMD EPYC, Intel Xeon).", "r²SCAN+rVV10 single point on a slab in our DFT code, with a search for lower electronic states, 2 runs (80 to 86 atoms): 185 to 214 s each on 16 vCPUs (AMD EPYC).", "optB88-vdW single point on a slab in our DFT code, with a search for lower electronic states, 2 runs (80 to 86 atoms): 68 to 102 s each on 16 vCPUs (AMD EPYC).", "RPBE single point on a slab in our DFT code, with a search for lower electronic states, 2 runs (80 to 86 atoms): 48 to 60 s each on 16 vCPUs (AMD EPYC).", "searches for saddles and their ends with a learned potential, and not DFT (86 atoms): 26 s on one shared H100.", "rev-vdW-DF2 force constants of an adsorbate by finite differences in our DFT code (86 atoms): 1,299 s on 16 vCPUs (Intel Xeon)."]}